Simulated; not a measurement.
{"series": "the bonds between two cations or two anions in one stack, in a stack of Al₂O₃ on As-terminated In₀.₅Ga₀.₅As(001)", "what_changes": "its site", "about": "These values are gathered from the members' own records, and the series may have further members that aren't given here. A pair of members is compared in the methods that have both. The methods disagree on it if two put it in opposite orders, each by more than any stated margin, and it's otherwise too close to tell if one is within that margin. Signs are counted likewise. A percentage is null where the mean size is within the margin. Agreement between methods doesn't show that they're right.", "quantities": [{"quantity": "the level +1/0, in eV over the valence edge of In₀.₅Ga₀.₅As", "methods_and_checks": ["Plane-wave PAW DFT, with waves that fade out about a cutoff of 510 eV and end at 561, the one k-point (¼, ¼, ¼) and 0.01 eV of Gaussian smearing. The meta-GGA r²SCAN and the screened hybrid HSE06 each relaxed all the atoms, at a fixed lattice. Each cell is a periodic stack of 200 to 350 atoms or so, and a charge's images are corrected for in a model of layered dielectrics. Each charge has the lowest form that a search found near that site with the charge kept at the defect. Where a level lies outside the stack's gap, one of its charges is only metastable, and may lie several eV over a form that gives its carrier to the bands. A layer's band edges are calculated apart, in the same functional on a k-mesh, and lined up by the potential at its inner atoms. They are the bulk material's, and lack a thin layer's confinement, though a monolayer's are those of the lone sheet. A crystal's have r²SCAN's shift from spin–orbit coupling, which nothing else has, and a glass's lie in the tails of its bands. Against 10 measured levels of dangling bonds at Si and SiC under SiO₂, HSE06 was 0.58 eV off on average (28% of the gap). That failed our check, as it did no better between like cases than predicting no change. On Si its +1/0 levels were on average 0.31 eV too low (28%), and its 0/−1 levels 0.13 eV too high (12%). On SiC those of a C adatom over a second-layer C, which may not be the measured centre, were 2.01 eV too high (62%). Against 46 measured levels of main-group defects in bulk crystals, placed in the middle of such stacks' channels, HSE06 gave a value for 43, and was 0.13 eV off on average (7% of the gap). That missed our marks, but beat predicting no change between like cases. Against 24 measured levels of transition metals placed likewise, HSE06 was 0.18 eV off on average (13% of the gap). That passed our check. Against 9 measured levels in insulators, which are less surely assigned, HSE06 gave a value for 7, and was 0.54 eV off on average (8% of the insulator's calculated gap), mostly too low. That missed our marks, but beat predicting no change between like cases. Against 36 measured valence offsets at insulators, HSE06 was 0.73 eV off on average (36% of their size), mostly too low. That missed our marks, but beat predicting no change between like cases. HSE06's isotropic hyperfine couplings were a median of 22% from 9 measured ones. That missed our marks, but beat predicting no change between like cases. On Al₂O₃ on As-terminated In₀.₅Ga₀.₅As(001): Its faces' As was allowed to bond to the film's metal but not to O, which sets a large dipole. Seven As atoms there are threefold. In HSE06 the film's bands, and probably its defects' levels with them, lie 1.7 eV lower against the channel than on a cation-terminated (001) face, and the barrier for electrons is 1.1 eV in place of 2.8. Measured barriers are nearer the latter."], "members": [{"member": "one of the stack's own As–As bonds, 1.2 Å into the In₀.₅Ga₀.₅As from interface 1, the upper As-terminated (001) face of In₀.₅Ga₀.₅As under Al₂O₃ (at As100)", "HSE06": -0.18, "HISS": 0.07, "TASK": -0.2, "r²SCAN": -0.34}, {"member": "one of the stack's own As–As bonds, 1.2 Å into the In₀.₅Ga₀.₅As from interface 2, the lower As-terminated (001) face of In₀.₅Ga₀.₅As under Al₂O₃ (at As7)", "note": "In r²SCAN charge 0 lies 0.49 eV lower, by its relaxation alone, once the clean stack itself has rebonded, which isn't counted here. In HSE06 these atoms have left their sites in the clean stack, by up to 1.9 Å: in charge +1, As8. The energies and levels of such a charge include that rearrangement.", "HSE06": -0.22, "HISS": -0.06, "TASK": -0.44, "r²SCAN": -0.4}], "agreement": {"margin": 0.05, "HISS against HSE06": {"on_each_member's_sign": {"agree": 1, "disagree": 1}, "on_each_pair's_order": {"agree": 0, "disagree": 0, "too_close_to_tell": 1}, "mean_difference": 0.205, "mean_absolute_difference_as_percent_of_the_mean_size": 102.5, "mean_absolute_difference_in_changes_between_members_as_percent_of_their_mean_size": null}, "TASK against HSE06": {"on_each_member's_sign": {"agree": 2, "disagree": 0}, "on_each_pair's_order": {"agree": 0, "disagree": 0, "too_close_to_tell": 1}, "mean_difference": -0.12, "mean_absolute_difference_as_percent_of_the_mean_size": 60.0, "mean_absolute_difference_in_changes_between_members_as_percent_of_their_mean_size": null}, "r²SCAN against HSE06": {"on_each_member's_sign": {"agree": 2, "disagree": 0}, "on_each_pair's_order": {"agree": 0, "disagree": 0, "too_close_to_tell": 1}, "mean_difference": -0.17, "mean_absolute_difference_as_percent_of_the_mean_size": 85.0, "mean_absolute_difference_in_changes_between_members_as_percent_of_their_mean_size": null}}}, {"quantity": "the formation energy of charge +1, in eV, with atoms exchanged with their elements and the Fermi level at the valence edge of In₀.₅Ga₀.₅As", "methods_and_checks": ["Plane-wave PAW DFT, with waves that fade out about a cutoff of 510 eV and end at 561, the one k-point (¼, ¼, ¼) and 0.01 eV of Gaussian smearing. The meta-GGA r²SCAN and the screened hybrid HSE06 each relaxed all the atoms, at a fixed lattice. Each cell is a periodic stack of 200 to 350 atoms or so, and a charge's images are corrected for in a model of layered dielectrics. Each charge has the lowest form that a search found near that site with the charge kept at the defect. Where a level lies outside the stack's gap, one of its charges is only metastable, and may lie several eV over a form that gives its carrier to the bands. A layer's band edges are calculated apart, in the same functional on a k-mesh, and lined up by the potential at its inner atoms. They are the bulk material's, and lack a thin layer's confinement, though a monolayer's are those of the lone sheet. A crystal's have r²SCAN's shift from spin–orbit coupling, which nothing else has, and a glass's lie in the tails of its bands. Against 10 measured levels of dangling bonds at Si and SiC under SiO₂, HSE06 was 0.58 eV off on average (28% of the gap). That failed our check, as it did no better between like cases than predicting no change. On Si its +1/0 levels were on average 0.31 eV too low (28%), and its 0/−1 levels 0.13 eV too high (12%). On SiC those of a C adatom over a second-layer C, which may not be the measured centre, were 2.01 eV too high (62%). Against 46 measured levels of main-group defects in bulk crystals, placed in the middle of such stacks' channels, HSE06 gave a value for 43, and was 0.13 eV off on average (7% of the gap). That missed our marks, but beat predicting no change between like cases. Against 24 measured levels of transition metals placed likewise, HSE06 was 0.18 eV off on average (13% of the gap). That passed our check. Against 9 measured levels in insulators, which are less surely assigned, HSE06 gave a value for 7, and was 0.54 eV off on average (8% of the insulator's calculated gap), mostly too low. That missed our marks, but beat predicting no change between like cases. Against 36 measured valence offsets at insulators, HSE06 was 0.73 eV off on average (36% of their size), mostly too low. That missed our marks, but beat predicting no change between like cases. HSE06's isotropic hyperfine couplings were a median of 22% from 9 measured ones. That missed our marks, but beat predicting no change between like cases. On Al₂O₃ on As-terminated In₀.₅Ga₀.₅As(001): Its faces' As was allowed to bond to the film's metal but not to O, which sets a large dipole. Seven As atoms there are threefold. In HSE06 the film's bands, and probably its defects' levels with them, lie 1.7 eV lower against the channel than on a cation-terminated (001) face, and the barrier for electrons is 1.1 eV in place of 2.8. Measured barriers are nearer the latter."], "members": [{"member": "one of the stack's own As–As bonds, 1.2 Å into the In₀.₅Ga₀.₅As from interface 1, the upper As-terminated (001) face of In₀.₅Ga₀.₅As under Al₂O₃ (at As100)", "HSE06": 0.18, "HISS": -0.07, "r²SCAN": 0.34}, {"member": "one of the stack's own As–As bonds, 1.2 Å into the In₀.₅Ga₀.₅As from interface 2, the lower As-terminated (001) face of In₀.₅Ga₀.₅As under Al₂O₃ (at As7)", "note": "In r²SCAN charge 0 lies 0.49 eV lower, by its relaxation alone, once the clean stack itself has rebonded, which isn't counted here. In HSE06 these atoms have left their sites in the clean stack, by up to 1.9 Å: in charge +1, As8. The energies and levels of such a charge include that rearrangement.", "HSE06": 0.22, "HISS": 0.06, "r²SCAN": 0.4}], "agreement": {"margin": 0.05, "all methods": {"on_each_member's_sign": {"agree": 1, "disagree": 1}, "on_each_pair's_order": {"agree": 0, "disagree": 0, "too_close_to_tell": 1}}, "HISS against HSE06": {"on_each_member's_sign": {"agree": 1, "disagree": 1}, "on_each_pair's_order": {"agree": 0, "disagree": 0, "too_close_to_tell": 1}, "mean_difference": -0.205, "mean_absolute_difference_as_percent_of_the_mean_size": 102.5, "mean_absolute_difference_in_changes_between_members_as_percent_of_their_mean_size": null}, "r²SCAN against HSE06": {"on_each_member's_sign": {"agree": 2, "disagree": 0}, "on_each_pair's_order": {"agree": 0, "disagree": 0, "too_close_to_tell": 1}, "mean_difference": 0.17, "mean_absolute_difference_as_percent_of_the_mean_size": 85.0, "mean_absolute_difference_in_changes_between_members_as_percent_of_their_mean_size": null}}}]}